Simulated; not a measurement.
{"step": "MoO(OH)* → MoO* + OH*", "face": "Mo(110)", "about": "Part of a network of reactions for the thermal atomic layer deposition of Mo on itself. The slab was cut from the crystal at rev-vdW-DF2's lattice (a = 3.149 Å), and is 6.7 Å thick, with its lowest 50% of atoms held. In rev-vdW-DF2's tests of this slab with Cl, CO and an adatom, a finer k-mesh than the energies' moved an energy of adsorption by up to 0.03 eV (1.5%), a wider cell (where the site was the same) by 0.02 eV (0.8%), and more held layers by 0.02 eV (0.9%), where the percentages are of those energies' mean size. ", "method": "Plane-wave PAW DFT in our DFT code. rev-vdW-DF2 made the structures and vibrations, from starts that learned potentials proposed, and r²SCAN+rVV10, optB88-vdW and RPBE are single points on those structures. optB88-vdW is close kin to rev-vdW-DF2, so their agreement shows little, and RPBE has no dispersion, so it binds large fragments too weakly. A star marks what is adsorbed. Each fragment is alone in its cell on a clean face, where a film that grows is crowded and rough. Energies are electronic, with no zero-point energy unless they say so. The slab is Mo64, with its lowest 32 atoms held, in a cell of 1.12 nm² by 22.5 Å, with a dipole correction. Its k-mesh is 2×2 shifted for structures and 3×3 for energies, which are extrapolated from a Gaussian smearing of 0.2 eV. Each energy had a search for lower electronic states. rev-vdW-DF2's also tested for a magnet, and the other methods have spin only where it found one. Wavenumbers are with the slab held still, so by the reduced mass the stretch of a bond to one of its atoms is too low, by up to about half where that atom is much the lighter. Reactants and products are each at their lowest found, and apart, from runs that aren't among those timed here. Atoms count as bonded within 1.22 times the sum of their covalent radii plus 0.1 Å, and hollows of different stacking aren't told apart.", "search": "The learned potential PET-MAD began 18 scans and 40 guesses with the bonds half made, and refined the lowest, which it also tried at 24 other places. Another learned potential climbed from 32 copies of the lowest tops. DFT tried 4 of the lowest paths, and a lower one may exist. Moves between sites and conformers are taken to be faster than the step. One calculator jumped between all these structures, which is the likely cause of any warning on its trajectory's energy.", "known_errors": ["Against 15 barriers of small molecules on Ru, Rh, Ir and NiAl, derived from measurements (three are those of functionals that match molecular beams, one of them RPBE), the mean absolute error was 0.41 eV (46% of the mean size) in rev-vdW-DF2, 0.50 (55%) in r²SCAN+rVV10, 0.35 (39%) in optB88-vdW and 0.16 (18%) in RPBE. On average rev-vdW-DF2 put the 7 from the gas 0.56 eV (77%) too low, the 5 splittings on the surface 0.29 eV (31%) too low and the 3 recombinations 0.28 eV (22%) too high. In rev-vdW-DF2, 29 differences between them of over 0.2 eV (0.87 on average) were 58% off, and 86% had the right sign. So rev-vdW-DF2 missed our pass mark (0.2 eV and 25%, with differences under 50% off and 85% right in sign). RPBE met it. Trends between faces are barely tested. No measured case had a halogen, a precursor or a large ligand, or was on Mo or a silicide.", "In all 26 whole reactions that were checked against tabulated enthalpies (of metal halides, carbonyls and RuO₄), all four methods put the way from the gaseous precursor to the film too far uphill, by a mean 1.6 to 1.9 eV a molecule (47% to 57% of the mean size). Their spread doesn't show this error, and how it's shared among the steps is unknown.", "A random 162 steps were searched again on PET-MAD alone, about three times as hard and from another seed. In rev-vdW-DF2 its top was over 0.1 eV lower (about 14% of a typical barrier) in 24, and that much higher in 11. Only 10 of the lower ones were converged saddles that lead to the products, and those were at most 0.5 eV lower.", "As a test of the program alone, VASP made r²SCAN+rVV10 single points on the same structures for 1099 steps of smaller fragments without spin. Its barriers differed from our DFT code's by a mean 0.004 eV (0.6% of their mean size), and by at most 0.03."], "outcome": "The top is a saddle that was converged on DFT's forces, with a negative curvature along its mode. DFT relaxations from its two sides gave the structures before and after it. Those could stop at 0.05 eV/Å, so either may be a shelf and no true minimum.", "top_above_the_reactants_eV": {"rev-vdW-DF2": 0.5, "r²SCAN+rVV10": 0.5, "optB88-vdW": 0.49, "RPBE": 0.53, "range": "0.04 eV, 8% of their mean size (0.01 eV without RPBE)"}, "reaction_energy_eV": {"rev-vdW-DF2": 0.18, "r²SCAN+rVV10": 0.1, "optB88-vdW": 0.16, "RPBE": 0.27, "range": "0.17 eV, 96% of their mean size (0.08 eV without RPBE)", "signs": "agree"}, "rates": {"about": "By transition-state theory, at kT/h over the highest in free energy of the top and the two sides, with no tunnelling, diffusion or count of equivalent paths. Where two fragments meet, a constant is per site, and is to be multiplied by both coverages. The adsorbate's atoms vibrate harmonically on a rigid slab, with imaginary modes and those under 50 cm⁻¹ raised to that, which understates the entropy of what is loosely bound.", "°C": [200, 300, 400], "forward": {"rev-vdW-DF2_zero_point_change_to_the_top_eV": -0.02, "rev-vdW-DF2_prefactor_over_the_top_at_300_°C_per_s": "7.3e+12", "log10_rate_constant_per_s": {"rev-vdW-DF2": [7.7, 8.6, 9.3], "r²SCAN+rVV10": [7.7, 8.6, 9.3], "optB88-vdW": [7.8, 8.7, 9.4], "RPBE": [7.3, 8.3, 9.0], "range": [0.5, 0.4, 0.4], "range_without_RPBE": [0.1, 0.1, 0.1]}}, "backward": {"rev-vdW-DF2_zero_point_change_to_the_top_eV": -0.01, "rev-vdW-DF2_prefactor_over_the_top_at_300_°C_per_s": "7.0e+12", "log10_rate_constant_per_s": {"rev-vdW-DF2": [9.5, 10.1, 10.5], "r²SCAN+rVV10": [8.7, 9.5, 10.0], "optB88-vdW": [9.5, 10.1, 10.5], "RPBE": [10.1, 10.6, 11.0], "range": [1.4, 1.1, 1.0], "range_without_RPBE": [0.8, 0.6, 0.5]}}}, "in_rev-vdW-DF2": {"apart": {"MoO(OH)*": "Mo to 4 Mo; O to 1 Mo; O to 3 Mo", "MoO*": "Mo to 4 Mo; O to 3 Mo", "OH*": "O to 3 Mo"}, "along_the_path": {"before": {"eV_against_the_top_on_the_structures_mesh": -0.43, "parting_Mo1–O2_Å": 2.03, "bonded": "Mo to 4 Mo; O to 1 Mo; O to 3 Mo"}, "top": {"eV_against_the_top_on_the_structures_mesh": 0.0, "parting_Mo1–O2_Å": 2.48, "bonded": "Mo to 4 Mo; O to 2 Mo (×2)"}, "after": {"eV_against_the_top_on_the_structures_mesh": -0.21, "parting_Mo1–O2_Å": 3.53, "bonded": "Mo to 4 Mo; O to 3 Mo (×2)"}}, "at_the_top": {"bonds_to_the_slab_Å": {"Mo1–Mo(s)": [2.36, 2.52, 2.62, 3.23], "O2–Mo(s)": [2.2, 2.37], "O4–Mo(s)": [2.04, 2.15]}, "own_bonds_Å": {"Mo1–O2": 2.48, "O2–H3": 0.98, "Mo1–O4": 1.99}, "bader_charge_e": -1.23, "bader_charges_e": {"Mo1": 0.51, "O2": -1.21, "H3": 0.55, "O4": -1.08}, "work_function_eV": {"clean": 4.84, "with_it": 4.31}, "d_band_centre_of_the_bonded_atoms_when_clean_eV": -0.21, "largest_move_of_a_slab_atom_Å": 0.18, "wavenumbers_cm-1": "61i 97 119 137 235 285 381 417 510 580 701 3561", "structure_Å": "Mo1 0.00 0.00 1.80; O2 1.36 -2.07 1.76; H3 1.99 -2.12 2.51; O4 -0.68 1.86 1.68; Mo(s) -2.05 1.90 0.18; Mo(s) -1.22 -0.79 -0.06; Mo(s) 0.73 1.83 0.07; Mo(s) 1.67 -0.72 0.06; Mo(s) 2.52 -3.28 0.08"}}, "run_times": ["a search for a fragment's poses with the learned potential PET-MAD (68 atoms): 108 s on 16 vCPUs (AMD EPYC).", "a search for a step's saddles with the learned potential PET-MAD (68 atoms): 321 s on 16 vCPUs (AMD EPYC).", "rev-vdW-DF2 search for a saddle and its ends in our DFT code, with the learned potential PET-MAD choosing the steps, 2 runs (68 atoms): 369 to 929 s each on 16 vCPUs (AMD EPYC).", "rev-vdW-DF2 relaxation of a slab in our DFT code (64 atoms): 29 s on 16 vCPUs (AMD EPYC).", "rev-vdW-DF2 single point on a slab in our DFT code, with a search for lower electronic states, 3 runs (64 to 68 atoms): 19 to 242 s each on 16 vCPUs (AMD EPYC).", "r²SCAN+rVV10 single point on a slab in our DFT code, with a search for lower electronic states, 2 runs (64 to 68 atoms): 109 to 123 s each on 16 vCPUs (AMD EPYC).", "optB88-vdW single point on a slab in our DFT code, with a search for lower electronic states, 2 runs (64 to 68 atoms): 37 to 57 s each on 16 vCPUs (AMD EPYC).", "RPBE single point on a slab in our DFT code, with a search for lower electronic states, 2 runs (64 to 68 atoms): 29 to 32 s each on 16 vCPUs (AMD EPYC).", "searches for saddles and their ends with a learned potential, and not DFT (68 atoms): 22 s on one shared H100.", "rev-vdW-DF2 force constants of an adsorbate by finite differences in our DFT code (68 atoms): 272 s on 16 vCPUs (AMD EPYC)."]}